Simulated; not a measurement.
{"material": "amorphous Al₇₂Si₂₈ oxynitride with 40% N", "nominal_atomic_percent": {"Al": 30.42, "N": 23.1, "O": 34.65, "Si": 11.83}, "how_its_cells_were_made": "The learned potential PET-MAD-S 1.6 cooled 6 melts of about 101 atoms (starting temperature 3500 to 4300 K) at 76 to 94 K/ps, with its pressure corrected to DFT's, to 45% of their starting temperature, and then to 300 K in a few ps. VASP, in r²SCAN+rVV10 without spin, then relaxed each glass's atoms and volume at 0 K. Springs kept the hot anions from pairing. So fast a quench leaves more disorder than a real glass has, and the composition may really crystallise or unmix.", "cell": "Number 3 of 6. One cell's values scatter about the glass's.", "atoms_in_the_cell": {"Al": 29, "N": 23, "O": 33, "Si": 12}, "structure": {"method": "A learned potential's quench, last relaxed in r²SCAN+rVV10 by our DFT code.", "cubic_cell_side_angstrom": 10.255, "positions_angstrom": {"Al": [[0.51, 0.12, 6.73], [10.25, 1.31, 4.01], [6.58, 5.85, 9.63], [7.79, 0.39, 6.54], [7.48, 8.19, 1.27], [8.26, 3.11, 2.49], [3.39, 3.91, 5.41], [7.32, 0.47, 0.71], [1.59, 8.96, 4.88], [0.07, 8.74, 2.48], [3.14, 8.95, 7.6], [4.17, 7.45, 4.92], [5.26, 2.22, 9.88], [7.39, 2.94, 5.06], [5.59, 9.83, 8.41], [2.73, 1.9, 7.66], [1.33, 4.47, 7.03], [8.6, 6.03, 3.22], [6.2, 3.65, 7.32], [2.44, 9.38, 1.8], [4.47, 8.12, 0.38], [4.81, 1.11, 5.67], [6.92, 8.22, 6.08], [6.18, 5.42, 5.17], [0.72, 4.67, 1.29], [8.86, 5.69, 6.27], [8.21, 8.15, 8.49], [6.06, 5.65, 1.87], [0.46, 4.47, 3.91]], "N": [[9.2, 3.7, 9.18], [8.29, 9.27, 10.24], [4.22, 9.52, 1.48], [6.83, 5.71, 3.51], [2.11, 7.49, 8.25], [9.49, 0.03, 3.04], [9.3, 1.23, 7.12], [7.53, 9.57, 5.03], [0.4, 8.57, 6.21], [9.46, 4.55, 2.38], [7.54, 4.4, 6.2], [3.54, 3.33, 3.34], [8.68, 7.82, 2.65], [0.05, 5.8, 7.49], [0.65, 5.86, 10.16], [7.99, 2.11, 0.99], [6.09, 7.18, 0.58], [1.69, 8.45, 3.19], [1.18, 2.88, 7.86], [7.07, 9.29, 7.62], [6.91, 4.57, 0.6], [6.82, 9.74, 2.27], [4.11, 2.83, 8.61]], "O": [[4.89, 0.96, 3.77], [4.97, 8.59, 3.92], [5.51, 5.12, 8.33], [0.92, 2.7, 3.43], [9.97, 8.51, 8.65], [0.73, 9.22, 0.81], [6.74, 2.82, 8.87], [1.78, 3.28, 1.07], [2.28, 0.89, 2.22], [8.28, 6.37, 9.2], [5.62, 6.99, 5.87], [4.42, 8.64, 8.9], [4.57, 0.03, 7.03], [1.13, 0.52, 5.12], [9.61, 5.71, 4.69], [1.56, 4.29, 5.3], [3.24, 5.39, 9.63], [3.43, 2.17, 5.98], [6.5, 1.77, 6.14], [4.96, 2.29, 1.34], [1.72, 5.27, 2.75], [2.07, 0.2, 7.73], [10.19, 0.98, 9.54], [3.08, 8.46, 5.83], [5.93, 0.58, 9.8], [3.1, 4.79, 7.11], [5.17, 4.04, 5.76], [8.81, 2.47, 4.18], [6.49, 2.94, 3.43], [3.7, 5.77, 4.43], [2.8, 7.56, 0.62], [8.13, 7.17, 6.81], [4.33, 5.49, 1.87]], "Si": [[2.14, 6.63, 9.72], [3.32, 5.07, 2.98], [0.64, 7.57, 7.49], [2.16, 2.44, 2.38], [3.93, 4.51, 8.5], [5.0, 2.45, 2.91], [7.77, 3.33, 10.11], [9.69, 5.37, 9.08], [8.11, 9.45, 3.47], [9.99, 2.22, 8.4], [5.17, 9.7, 2.8], [9.92, 9.68, 9.94]]}}, "density": {"method": "The volume that VASP's r²SCAN+rVV10 gave after the learned potential's quench.", "known_error": "It was 4% from the measured density (root mean square) in 45 oxide glasses and dense films.", "g_per_cm3": 3.03}, "thermal_conductivity": {"method": "Calculated by the harmonic theory of Allen and Feldman, in r²SCAN+rVV10 without spin, by our plane-wave PAW DFT code. That relaxed the cell's atoms again at its volume, to 0.003 eV/Å, and found its force constants by perturbation theory, at 500 eV and Γ. They were interpolated to 4×4×4 wavevectors, with the long-ranged forces of the Born charges. A mode's diffusivity sums its couplings to the others by the heat flux, and we gave that sum's delta function a Gaussian's standard deviation of 1.7 meV, which is four spacings of the lower half of the modes. The modes have Bose–Einstein statistics, and the structure is frozen at every temperature. Anharmonicity, the long free paths of sound waves, any electrons' heat and a film's interfaces are left out.", "known_error": "It usually reads low, and it failed its check on films. For about 55 bulk oxide glasses at room temperature, it gave a median 0.8 of the measured value, and 0.65 to 1.1 for eight in ten. About a quarter of those were measured as diffusivities, which we multiplied by our own heat capacities. For 19 oxide and nitride films the median was 0.8 too, but that range was 0.5 to 1.6, and it predicted the changes between one laboratory's films no better than assuming none. In–Zn and In–Ga–Zn oxides read 0.45 to 0.75, and no oxide of Hf or Zr could be checked. Other temperatures are nearly unchecked, and the cold values can be much lower still, as Si₃N₄'s was at 100 K.", "cautions": ["Some of these results are doubtful; see the notes after them."], "at_300_k_w_per_m_k": 1.38, "along_x_y_and_z_at_300_k_w_per_m_k": [1.52, 1.32, 1.32], "by_temperature_w_per_m_k": {"100 K": 0.535, "150 K": 0.845, "200 K": 1.08, "250 K": 1.26, "300 K": 1.38, "400 K": 1.55, "500 K": 1.65, "600 K": 1.71}, "notes_on_the_results": {"cautions": ["In this cell, halving or doubling the Gaussian changes the value at 100 K by 15%."]}}, "dielectric_response": {"method": "Perturbation theory in r²SCAN+rVV10 by our DFT code, on a shifted 2×2×2 mesh, with the ions' part from the harmonic modes at Γ. One soft mode can dominate that part in a cell.", "known_error": "These weren't themselves checked against measurements. In 356 oxide cells both constants were a median 2% above those of a method in VASP, whose static constant erred by about 25% against measured oxides. That one was 1.6 to 1.8 times too high for five of nine films with much La or Zr, and only 0.4 to 0.6 of the four highest measured constants, those of Nb₂O₅, SrTa₂O₆, LaLuO₃ and a bismuth borate.", "electronic_dielectric_constant": 3.34, "static_dielectric_constant": 8.13, "mean_born_charges_e": {"Al": 2.72, "N": -2.26, "O": -1.96, "Si": 3.17}}, "run_times": ["r²SCAN+rVV10 relaxation, perturbation theory with a field and Allen–Feldman sums in our DFT code (97 atoms): 409 s on 16 vCPUs (AMD EPYC)."]}